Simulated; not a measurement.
{"defect": "interstitial H", "place": "2.3 Å into the ZnO from interface 1, ZnO(11-20) under amorphous Al₂O₃", "stack": "amorphous Al₂O₃ on ZnO(11-20)", "series": ["interstitial H in a stack of amorphous Al₂O₃ on ZnO(11-20), by its depth at interface 1, ZnO(11-20) under amorphous Al₂O₃"], "model": "The clean cell has 253 atoms and is 11.2 × 10.4 Å in the plane. It repeats 13 Å of ZnO and 12 Å of amorphous Al₂O₃, with no vacuum. The periodic stack has 13 Å of ZnO(11-20), at its own lattice, and 12 Å of amorphous Al₂O₃, with two abrupt interfaces and no hydrogen. The glass was melted and quenched between the crystal's faces, with springs to keep the crystal whole, on the learned potential NEP89, and then annealed on the learned potential PET-MAD, while a restraint kept the layers from polarising along the normal. This one was chosen from 8 that r²SCAN relaxed, by their energies, gaps, built-in fields and odd coordinations. r²SCAN aged it by keeping whichever of 210 local disturbances lowered it without ordering the glass further, and relaxed its atoms and its period. One that lowered it by 0.3 eV, at rough settings, wasn't kept. It is one model of many possible local structures. The disorder of so small a cell leaves a built-in field of about 0.7 V/nm in the film, in HSE06, which shifts its levels with depth.", "method": "Plane-wave PAW DFT in our DFT code, with waves that fade out about a cutoff of 510 eV and end at 561, the one k-point (¼, ¼, ¼) and 0.01 eV of Gaussian smearing. The meta-GGA r²SCAN and the screened hybrid HSE06 each relaxed all the atoms, at a fixed lattice. The learned potential PET-MAD, which knows no charge, relaxed 70 starts near this site and proposed 32 forms. Rough neutral single points, and then the relaxed states' orbitals, suggested which charges could be stable with the Fermi level between about 0.0 and 2.8 eV on HSE06's scale below. No charge past ±4 was tried, nor past ±2 in a cell that differs from the clean one only by an O atom or an added H. r²SCAN relaxed the likeliest forms, and some that were built by rule, with the charge +1, 0 or −1. In each charge that it held, it also relaxed any new form among the lowest two that another learned potential found from those forms and 32 or more distortions. That search had two rounds, whose starts and forms are counted together, repeats included. The second had more and other distortions, and handed up to twice as many forms to r²SCAN. HSE06 relaxed the lowest of them and further starts, with the charge +1, 0 or −1. Each charge's lowest state was then solved again, in every functional, with a free spin and a search for lower electronic states. A charge counts only if it stays at the defect. Its periodic images are removed by this study's own solution of Komsa and Pasquarello's model, with a Gaussian charge and a fitted dipole between layers of calculated permittivity, lined up at the far atoms. As a check, HSE06 relaxed each state again in a cell of twice the area, without that search. A layer's band edges are calculated apart, in the same functional on a k-mesh, and lined up by the potential at its inner atoms. They are the bulk material's, and lack a thin layer's confinement, though a monolayer's are those of the lone sheet. A crystal's have r²SCAN's shift from spin–orbit coupling, which nothing else has, and a glass's lie in the tails of its bands. No energy has vibrations or temperature.", "known_errors": "Against 10 measured levels of dangling bonds at Si and SiC under SiO₂, HSE06 was 0.58 eV off on average (28% of the gap). That failed our check, as it did no better between like cases than predicting no change. On Si its +1/0 levels were on average 0.31 eV too low (28%), and its 0/−1 levels 0.13 eV too high (12%). On SiC those of a C adatom over a second-layer C, which may not be the measured centre, were 2.01 eV too high (62%). Against 46 measured levels of main-group defects in bulk crystals, placed in the middle of such stacks' channels, HSE06 gave a value for 43, and was 0.13 eV off on average (7% of the gap). That missed our marks, but beat predicting no change between like cases. Against 24 measured levels of transition metals placed likewise, HSE06 was 0.18 eV off on average (13% of the gap). That passed our check. Against 9 measured levels in insulators, which are less surely assigned, HSE06 gave a value for 7, and was 0.54 eV off on average (8% of the insulator's calculated gap), mostly too low. That missed our marks, but beat predicting no change between like cases. Against 36 measured valence offsets at insulators, HSE06 was 0.73 eV off on average (36% of their size), mostly too low. That missed our marks, but beat predicting no change between like cases. HSE06's isotropic hyperfine couplings were a median of 22% from 9 measured ones. That missed our marks, but beat predicting no change between like cases. This stack's HSE06 barrier for holes from ZnO into amorphous Al₂O₃, as a mean over its interfaces, is 0.93 eV (85%) under the median of 2 laboratories' measurements. A 4×4 k-mesh moved r²SCAN's formation energies of seven defects by up to 0.03 eV (about 1%) in a stack on Si that is 12 Å wide, and a Si vacancy's by 0.18 eV (about 5%) in one of 11 Å. The search for forms had one round unless the method says two, and it can miss a lower one, above all in a glass. After one round, a harder search put some charge over 0.1 eV lower in r²SCAN in 18 of 70 random defects, by 0.55 eV on average (19% of those formation energies) and up to 1.3. After two, a third round did so in 8 of 50 others, by 0.47 eV on average (23% of those formation energies) and up to 1.0. A state with fewer than two unpaired electrons had our DFT code's light search for lower electronic states, and its standard one lowered none of 180 such states. In 139 defects, VASP's r²SCAN levels on the same structures differed by 0.02 eV on average (0.8% of the first layer's HSE06 gap).", "notes": ["In HSE06 the valence band of amorphous Al₂O₃ reaches into the gap of ZnO, to 0.26 eV, so a level or a Fermi level under that lies in that band.", "At a level outside the gap of ZnO, one of the two charges would in time give its carrier to those bands. It stays at the defect here, since this thin cell's gap is wider or its own atoms hold it."], "conventions": "Edges, levels and orbitals count from each functional's own valence edge of ZnO, where that layer comes nearest to the defect. A formation energy has the Fermi level there, and exchanges atoms with H₂ molecules. Atoms keep their numbers in the clean stack. The near atoms' places count from the defect's centre, with z across the layers. Each is at its periodic image nearest that, so a bond may cross the cell's edge. An IAO charge is an atom's charge in our DFT code's intrinsic atomic orbitals. A distortion includes any shift of whole layers against each other, which so small a cell can exaggerate.", "band_edges_eV": {"HSE06": {"ZnO": {"valence": 0.0, "conduction": 2.52}, "amorphous Al₂O₃": {"valence": 0.26, "conduction": 5.7}}, "HISS": {"ZnO": {"valence": 0.0, "conduction": 3.44}, "amorphous Al₂O₃": {"valence": 0.18, "conduction": 6.68}}, "TASK": {"ZnO": {"valence": 0.0, "conduction": 2.21}, "amorphous Al₂O₃": {"valence": 0.05, "conduction": 6.17}}, "r²SCAN": {"ZnO": {"valence": 0.0, "conduction": 1.24}, "amorphous Al₂O₃": {"valence": 0.14, "conduction": 4.52}}, "G₀W₀ from HSE06, in the bulk crystal, on HSE06's scale, with no like correction to the defect's levels": {"known_error": "G₀W₀'s edges aren't shown to be better than the hybrids'. It has no vertex terms or vibrations, its gap of Si is 1.41 eV, or 26% over the 1.12 measured at room temperature, and a start from r²SCAN made seven crystals' gaps 6 to 15% narrower.", "ZnO": {"valence": -1.18, "conduction": 2.63}}}, "lowest held charges as the Fermi level rises through the gap of ZnO": {"HSE06": ["+1"], "HISS": ["+1"], "TASK": ["+1"], "r²SCAN": ["+1"]}, "charge_transition_levels": [{"charges": "+1/0", "eV": {"HSE06": 5.27, "HISS": 5.97, "TASK": 4.4, "r²SCAN": 4.04}, "against ZnO": {"over the conduction edge": ["HSE06", "HISS", "TASK", "r²SCAN"]}, "in_HSE06": {"both_charges_can_be_the_lowest": false, "mass_weighted_distortion_angstrom_root_u": 6.8, "note": "The two charges differ in their bonds, so the distortion and any relaxation energy include that rebonding, which may have a barrier.", "from the edges of ZnO, eV": {"over_valence": 5.27, "under_conduction": -2.75}, "from the edges of amorphous Al₂O₃, eV": {"over_valence": 5.01, "under_conduction": 0.43}, "at the fixed atoms of charge 0": {"vertical_level_eV": -0.07, "relaxation_energy_eV": 5.34}, "eV in a cell of twice the area": 5.26}}, {"charges": "+1/−1", "eV": {"HSE06": 3.4, "HISS": 3.99, "TASK": 2.47, "r²SCAN": 2.37}, "against ZnO": {"over the conduction edge": ["HSE06", "HISS", "TASK", "r²SCAN"]}, "in_HSE06": {"both_charges_can_be_the_lowest": true, "mass_weighted_distortion_angstrom_root_u": 10.0, "note": "The two charges differ in their bonds, so the distortion and any relaxation energy include that rebonding, which may have a barrier.", "from the edges of ZnO, eV": {"over_valence": 3.4, "under_conduction": -0.88}, "from the edges of amorphous Al₂O₃, eV": {"over_valence": 3.15, "under_conduction": 2.29}, "eV in a cell of twice the area": 3.42}}, {"charges": "0/−1", "eV": {"HSE06": 1.54, "HISS": 2.01, "TASK": 0.54, "r²SCAN": 0.7}, "against ZnO": {"in the gap": ["HSE06", "HISS", "TASK", "r²SCAN"]}, "in_HSE06": {"both_charges_can_be_the_lowest": false, "note": "The two charges differ in their bonds, so the distortion and any relaxation energy include that rebonding, which may have a barrier.", "from the edges of ZnO, eV": {"over_valence": 1.54, "under_conduction": 0.98}, "from the edges of amorphous Al₂O₃, eV": {"over_valence": 1.28, "under_conduction": 4.16}, "at the fixed atoms of charge 0": {"vertical_level_eV": 3.05, "relaxation_energy_eV": 1.51}, "at the fixed atoms of charge −1": {"vertical_level_eV": 0.42, "relaxation_energy_eV": 1.12}, "eV in a cell of twice the area": 1.57}}], "U = E(q+1) + E(q−1) − 2E(q), in eV, by q": {"0": {"HSE06": -3.73, "HISS": -3.96, "TASK": -3.86, "r²SCAN": -3.34}}, "charge_states": [{"charge": "+1", "formation_energy_eV": {"HSE06": -2.65, "HISS": -3.23, "r²SCAN": -1.66}, "in_HSE06": {"net_spin_moment_mu_B": 0, "atoms": [{"atom": "H254", "bonds_angstrom": {"O250": 0.969}, "iao_charge": 0.33}, {"atom": "Al150", "bonds_angstrom": {"O206": 1.742, "O241": 1.76, "O128": 1.782, "O224": 1.847}, "bond_angles_degrees": [99.4, 101.7, 103.5, 108.8, 117.9, 122.9], "iao_charge": 1.28, "iao_charge_in_the_clean_stack": 1.22}, {"atom": "O250", "bonds_angstrom": {"H254": 0.969, "Zn61": 1.989, "Zn60": 1.999, "Zn55": 2.041}, "bond_angles_degrees": [85.5, 89.2, 97.6, 112.4, 121.6, 126.0], "iao_charge": -1.09, "iao_charge_in_the_clean_stack": -1.24}, {"atom": "Al176", "bonds_angstrom": {"O218": 1.74, "O241": 1.748, "O240": 1.766, "O238": 1.8}, "bond_angles_degrees": [90.6, 97.7, 103.1, 105.1, 115.9, 144.7], "iao_charge": 1.24, "iao_charge_in_the_clean_stack": 1.25}, {"atom": "O207", "bonds_angstrom": {"Al170": 1.76, "Al142": 1.859, "Al175": 1.871}, "bond_angles_degrees": [94.7, 97.2, 164.7], "iao_charge": -0.9, "iao_charge_in_the_clean_stack": -0.88}], "new_bonds_angstrom": {"Al150–O224": 1.85, "O250–H254": 0.97}, "broken_bonds_angstrom": {"Al150–O250": 3.21, "Al176–O207": 2.7}, "largest_move_of_a_host_atom_angstrom": {"within 5 Å": 0.83, "beyond": 0.37}, "included_correction_for_periodic_images_eV": 0.08, "near_atoms_angstrom": {"H254": [-0.3, 0.85, 0.24], "O250": [-0.77, 1.04, 1.07], "Zn52": [1.79, -0.74, 0.04], "Zn42": [-1.08, -0.71, -1.65], "Zn60": [-1.03, -0.86, 1.65], "O110": [1.74, 1.24, -0.02], "O96": [0.81, -1.31, -1.56], "O83": [-1.07, 1.29, -1.65], "O100": [-1.97, -1.38, -0.01], "O203": [0.85, -1.42, 1.83], "Zn47": [0.83, 1.9, -1.66], "Zn61": [0.9, 1.83, 1.8], "Zn55": [-2.13, 1.99, -0.11], "O194": [2.16, 0.8, 2.81], "Zn34": [1.72, -0.69, -3.23], "Zn48": [0.79, -3.3, -1.67], "Al133": [1.97, -0.92, 3.16], "O128": [-3.15, 0.99, 2.75], "O206": [-0.46, 1.68, 3.94], "Al150": [-2.16, 2.06, 3.77], "O241": [-2.31, 3.63, 2.99], "O240": [-3.45, -4.25, 2.91], "O238": [-4.69, 3.77, 1.56], "O224": [-3.29, 2.24, 5.22], "Al176": [-3.85, 4.46, 3.0], "Al170": [-2.11, -4.33, 5.89], "Al142": [-2.72, 3.52, 6.52], "Al175": [-4.6, -4.14, 4.93], "O218": [-5.26, 4.82, 3.95], "O207": [-3.44, 4.97, 5.62]}}, "change of HSE06's formation energy in a cell of twice the area, eV": 0.01, "higher_forms_without_the_electronic_search": {"HSE06": [{"eV_higher": 0.11, "net_spin_moment_mu_B": 0, "new_bonds_angstrom": {"Zn61–O206": 2.01, "O110–H254": 1.0, "Al150–O224": 1.82}, "broken_bonds_angstrom": {"Zn61–O110": 2.92, "Al150–O250": 3.37, "Al176–O207": 2.73}}], "r²SCAN": [{"eV_higher": 0.13, "net_spin_moment_mu_B": 0, "new_bonds_angstrom": {"Zn61–O206": 2.01, "O110–H254": 1.01, "Al150–O224": 1.83}, "broken_bonds_angstrom": {"Zn61–O110": 2.92, "Al150–O250": 3.37, "Al176–O207": 2.76}}, {"eV_higher": 0.4, "net_spin_moment_mu_B": 0, "new_bonds_angstrom": {"O83–H254": 1.01, "Al150–O224": 1.83}, "broken_bonds_angstrom": {"Zn55–O83": 2.98, "Al150–O250": 3.31, "Al176–O207": 2.74}}, {"eV_higher": 0.73, "net_spin_moment_mu_B": 0, "new_bonds_angstrom": {"Zn61–O206": 2.16, "O110–H254": 0.98}, "broken_bonds_angstrom": {"Zn61–O110": 2.73}}, {"eV_higher": 0.87, "net_spin_moment_mu_B": 0, "new_bonds_angstrom": {"Zn52–O98": 2.27, "O110–H254": 0.97}, "broken_bonds_angstrom": {"Zn52–O110": 3.01}}, {"eV_higher": 1.15, "net_spin_moment_mu_B": 0, "new_bonds_angstrom": {"O96–H254": 0.97}, "broken_bonds_angstrom": {"Zn42–O96": 2.86}}]}}, {"charge": "0", "formation_energy_eV": {"HSE06": 2.62, "HISS": 2.73, "r²SCAN": 2.38}, "in_HSE06": {"net_spin_moment_mu_B": 1, "atoms": [{"atom": "H254", "bonds_angstrom": {"Zn52": 1.923}, "iao_charge": -0.16}], "new_bonds_angstrom": {"Zn52–H254": 1.92}, "largest_move_of_a_host_atom_angstrom": {"within 5 Å": 0.07, "beyond": 0.02}, "hirshfeld_spins": {"H254": 0.38, "O96": 0.08, "O110": 0.08, "Zn52": 0.07}, "hyperfine_couplings_MHz": [{"atom": "H254", "isotope": "H-1", "isotropic": 1138.3, "principal_values": [1135.8, 1137.6, 1141.4]}, {"atom": "O96", "isotope": "O-17", "isotropic": -46.9, "principal_values": [-75.7, -32.5, -32.4]}, {"atom": "O110", "isotope": "O-17", "isotropic": -44.6, "principal_values": [-72.6, -30.8, -30.6]}, {"atom": "O250", "isotope": "O-17", "isotropic": -35.1, "principal_values": [-54.1, -25.7, -25.6]}], "localised_orbitals": [{"eV": 0.17, "spin": "up", "filling": 1.0, "share_on_the_near_atoms": 0.79, "largest_shares": {"H254": 0.31, "O110": 0.1, "O96": 0.09, "O100": 0.06}}, {"eV": 2.76, "spin": "down", "filling": 0.0, "share_on_the_near_atoms": 0.77, "largest_shares": {"H254": 0.35, "O96": 0.07, "O110": 0.06}}], "included_correction_for_periodic_images_eV": 0.0, "near_atoms_angstrom": {"H254": [0.0, 0.0, 0.0], "Zn52": [1.77, -0.75, 0.02], "Zn42": [-1.03, -0.7, -1.62], "Zn60": [-1.02, -0.74, 1.62], "O110": [1.82, 1.25, -0.07], "O250": [-0.99, 1.29, 1.53], "O96": [0.85, -1.37, -1.63], "O83": [-1.05, 1.29, -1.67], "O100": [-1.98, -1.37, -0.01], "O203": [0.83, -1.44, 1.86], "Zn61": [0.91, 1.76, 1.64], "Zn47": [0.84, 1.89, -1.65], "Zn55": [-2.0, 1.91, -0.05], "O194": [2.17, 0.78, 2.76], "Zn34": [1.76, -0.69, -3.25], "Zn48": [0.82, -3.34, -1.68], "Al133": [1.96, -0.92, 3.17]}}, "change of HSE06's formation energy in a cell of twice the area, eV": 0.0}, {"charge": "−1", "formation_energy_eV": {"HSE06": 4.16, "HISS": 4.75, "r²SCAN": 3.07}, "in_HSE06": {"net_spin_moment_mu_B": 0, "atoms": [{"atom": "H254", "bonds_angstrom": {"Zn52": 1.608, "Zn60": 1.944}, "bond_angles_degrees": [135.6], "iao_charge": -0.59}, {"atom": "Zn52", "bonds_angstrom": {"H254": 1.608, "O110": 1.975, "O105": 1.975, "O96": 2.004}, "bond_angles_degrees": [87.1, 107.4, 109.2, 113.9, 116.2, 121.3], "iao_charge": 1.39, "iao_charge_in_the_clean_stack": 1.46}, {"atom": "O203", "bonds_angstrom": {"Al133": 1.733, "Zn62": 1.978, "Zn60": 1.979}, "bond_angles_degrees": [99.5, 108.4, 120.6], "iao_charge": -1.14, "iao_charge_in_the_clean_stack": -1.21}], "new_bonds_angstrom": {"Zn52–H254": 1.61, "Zn60–H254": 1.94}, "broken_bonds_angstrom": {"Zn52–O203": 3.5}, "largest_move_of_a_host_atom_angstrom": {"within 5 Å": 1.2, "beyond": 0.24}, "localised_orbitals": [{"eV": 0.88, "spin": "both", "filling": 1.0, "share_on_the_near_atoms": 0.87, "largest_shares": {"H254": 0.26, "O203": 0.25, "O96": 0.1, "Zn52": 0.08}}], "included_correction_for_periodic_images_eV": 0.09, "near_atoms_angstrom": {"H254": [0.6, -1.44, 0.63], "Zn52": [1.78, -0.73, -0.2], "Zn42": [-1.02, -0.71, -1.62], "Zn60": [-0.91, -0.84, 1.7], "O250": [-0.96, 1.2, 1.52], "O110": [1.82, 1.24, -0.13], "O83": [-1.03, 1.29, -1.67], "O100": [-1.96, -1.33, -0.01], "O96": [0.83, -1.31, -1.87], "Zn61": [0.93, 1.68, 1.59], "Zn47": [0.84, 1.92, -1.68], "Zn55": [-1.97, 1.86, -0.03], "O203": [0.41, -1.76, 2.86], "O194": [2.12, 0.72, 2.79], "Zn48": [0.82, -3.27, -1.67], "Zn62": [0.9, -3.26, 1.66], "Zn34": [1.79, -0.64, -3.38], "O105": [3.64, -1.37, -0.07], "Al133": [1.86, -0.96, 3.36]}}, "change of HSE06's formation energy in a cell of twice the area, eV": 0.04, "higher_forms_without_the_electronic_search": {"r²SCAN": [{"eV_higher": 0.59, "net_spin_moment_mu_B": 0, "new_bonds_angstrom": {"Zn36–H254": 1.78, "Zn42–H254": 1.82, "Zn50–H254": 1.87}}, {"eV_higher": 0.7, "net_spin_moment_mu_B": 0, "new_bonds_angstrom": {"Zn47–H254": 1.76, "Zn55–H254": 1.9, "Zn61–H254": 1.93}, "broken_bonds_angstrom": {"Al176–O207": 2.65}}]}}], "agreement_of_the_functionals": {"formation_energies_of_one_sign": "3 of 3"}, "run_times": ["r²SCAN relaxation in our DFT code, 28 runs (253 to 254 atoms): 63 to 373 s each on 16 vCPUs (AMD EPYC, AMD EPYC 9755, Intel Xeon, Intel Xeon 6975P-C).", "search of the defect's forms with the learned potential PET-MAD, 2 runs (254 atoms): 262 to 333 s each on 16 vCPUs (AMD EPYC, Intel Xeon).", "r²SCAN single point with a search for lower states in our DFT code, 4 runs (253 to 254 atoms): 106 to 175 s each on 16 vCPUs (AMD EPYC).", "r²SCAN rough single points on the proposed forms in our DFT code, 8 runs (254 atoms): 78 to 126 s each on 16 vCPUs (AMD EPYC, Intel Xeon).", "relaxations with a learned potential, and not DFT, 6 runs (254 atoms): 8 to 19 s each on one shared H100.", "HSE06 relaxation in our DFT code, 5 runs (253 to 254 atoms): 258 to 1,758 s each on 16 vCPUs (AMD EPYC, Intel Xeon).", "HSE06 single point with a search for lower states in our DFT code (253 atoms): 45 s on one H200.", "HSE06 single point with a search for lower states in our DFT code, 6 runs (254 atoms): 589 to 1,657 s each on 32 vCPUs (AMD EPYC, Intel Xeon).", "HISS single point with a search for lower states in our DFT code, 3 runs (254 atoms): 668 to 2,877 s each on 32 vCPUs (AMD EPYC, Intel Xeon).", "HISS single point with a search for lower states in our DFT code (253 atoms): 56 s on one H200.", "TASK single point with a search for lower states in our DFT code, 4 runs (253 to 254 atoms): 144 to 477 s each on 16 vCPUs (AMD EPYC, Intel Xeon).", "HSE06 relaxation in our DFT code (506 atoms): 1,159 s on 60 vCPUs (Intel Xeon).", "HSE06 relaxation in our DFT code, 3 runs (507 atoms): 37 to 58 s each on one H100."]}